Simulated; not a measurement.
{"formula": "TiRuZn", "space_group": "I4mm", "property": "band gap under pressure", "method": {"name": "r²SCAN, from cells of slightly less and more volume with the shape and atoms relaxed, at 0 K", "program": "dft", "known_error": "In our tests of r²SCAN on nine mostly stiff crystals without moments, the gap's dE/d ln V was on average 1.0 eV from the measured one and its dE/dP 7 meV per GPa, though a soft crystal's error per GPa can be many times that."}, "notes": ["The remaining notes are on the crystal's structure and ground state.", "In an intermetallic compound, boride, carbide or silicide of a transition metal, the gap in r²SCAN can be too wide as well as too narrow."], "structure": {"cell": {"a": 3.178, "c": 8.524}, "sites": [["Ti", "2a", 0, 0, 0], ["Ru", "2a", 0, 0, 0.351], ["Zn", "2a", 0, 0, 0.6798]], "relaxed_in": "r²SCAN", "starting_structure": "a calculated one from the Alexandria database"}, "values": {"gap_slope_with_pressure_meV_per_GPa": -7.8, "gap_slope_with_log_volume_eV": 1.34, "least_direct_gap_slope_with_log_volume_eV": -1.27, "hydrostatic_bulk_modulus_GPa": 173}, "ground_state": {"method": "r²SCAN", "program": "dft", "energy_above_hull_meV_per_atom": 68, "band_gap_eV": 0.31, "magnetic_order": "none"}, "notes_on_the_results": {"notes": ["With 1% less and more volume (steps of 0.01 in ln V), and the shape and atoms relaxed, the pressure changes by +1.78 and −1.69 GPa, which is a bulk modulus of 173 GPa. Each 1% of volume changes a by 0.28% and c by 0.44%.", "The r²SCAN gap changes by −14 meV when squeezed and by +13 meV when stretched, so dE/d ln V is 1.34 eV and dE/dP is −7.8 meV per GPa.", "The least direct gap changes by +13 meV when squeezed and by −13 meV when stretched, so its dE/d ln V is −1.27 eV and its dE/dP is 7.3 meV per GPa."]}, "run_times": {"this_property": ["r²SCAN relaxation in a fixed cell, 7 runs (3 atoms, 864 k-points): from 9 s to 24 s (both of those: 4 steps) on 4 vCPUs (Intel Xeon), summing to 1.8 min.", "r²SCAN single point with band energies, 3 runs (3 atoms, 512 k-points, bands at 57 k-points): 7 to 10 s each on 4 vCPUs (Intel Xeon), summing to 24 s.", "Together these used 8.7 vCPU-minutes."]}}